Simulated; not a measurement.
{"formula": "V5MoRu4", "space_group": "P4/mmm", "property": "Mössbauer parameters", "of": {"nucleus": "99Ru"}, "method": {"name": "r²SCAN", "program": "dft", "known_error": "In our tests its isomer shifts missed 11 measured ones by 0.06 mm/s on average, of a range of 1.9."}, "notes": ["The parameters are for atoms at rest. Velocities are for the γ ray of 89.4 keV. The coupling is eQVzz, for the excited level's tabulated quadrupole moment Q of +231 mb (Stone, IAEA, INDC(NDS)-0833, 2021). A site's number counts its element's sites in the structure's order.", "The hyperfine field rests on the calculated magnetic order, leaves out its orbital and dipolar parts, which can be as large, and isn't given as a value. In our tests on two oxides, with parallel spins, it was 0.9 and 2.9 times the measured one.", "The isomer shift is against Ru metal, from the density at the nucleus by a straight line that is fitted to the measured shifts of 11 sites. Four of those are complex ions, which we calculated in salts of our own choice. We haven't compared this nucleus's calculated couplings with measured ones.", "The gradients are those of the magnetic state, whose order, uneven filling of the orbitals or slight distortion can give a site a gradient or an asymmetry that the structure's symmetry forbids.", "The remaining notes are on the crystal's structure and ground state.", "r²SCAN can give a metal moments that are too large, or that the real one lacks, and can choose the wrong order."], "structure": {"cell": {"a": 3.005, "c": 15.045}, "sites": [["V", "1a", 0, 0, 0], ["V", "2g", 0, 0, 0.1992], ["V", "2g", 0, 0, 0.4004], ["Mo", "1d", 0.5, 0.5, 0.5], ["Ru", "2h", 0.5, 0.5, 0.0986], ["Ru", "2h", 0.5, 0.5, 0.298]], "relaxed_in": "r²SCAN", "starting_structure": "a calculated one from the Alexandria database"}, "values": {"sites": {"Ru1": {"isomer_shift_mm_per_s": 0.07, "quadrupole_coupling_mm_per_s": -0.09, "Vzz_1e21_V_per_m2": -1.15, "asymmetry": 0, "Vzz_axis": "along c", "contact_hyperfine_field_T": null}, "Ru2": {"isomer_shift_mm_per_s": 0.07, "quadrupole_coupling_mm_per_s": -0.17, "Vzz_1e21_V_per_m2": -2.24, "asymmetry": 0, "Vzz_axis": "along c", "contact_hyperfine_field_T": null}}, "mean_isomer_shift_mm_per_s": 0.07}, "ground_state": {"method": "r²SCAN", "program": "dft", "energy_above_hull_meV_per_atom": 22, "magnetic_order": "ferromagnetic"}, "notes_on_the_results": {"notes": ["At Ru1 the calculation gives a contact hyperfine field of −4.3 T, counted as positive along the crystal's net spin moment.", "At Ru2 the calculation gives a contact hyperfine field of −2.4 T, counted as positive along the crystal's net spin moment.", "By Löwdin's projections, Ru1's d orbitals hold 7.35 electrons, and dxy + dx²−y² − (dxz + dyz)/2 − dz² is −0.01, with z along the axis of Vzz; Ru2's d orbitals hold 7.35 electrons, and dxy + dx²−y² − (dxz + dyz)/2 − dz² is 0.00, with z along the axis of Vzz. These counts move charge from anions to cations, so they compare only between sites with like neighbours, and to about 0.03 electron. A positive imbalance makes Vzz more positive, but uneven p orbitals, which aren't counted, often outweigh it."]}, "run_times": {"this_property": ["r²SCAN single point with electric field gradients, 2 runs (10 atoms, spin-polarised): 45 s (1,350 k-points) and 66 s (2,888 k-points) on 16 vCPUs (AMD EPYC).", "r²SCAN single point (10 atoms, 676 k-points, spin-polarised): 30 s on 16 vCPUs (AMD EPYC).", "Together these used 38 vCPU-minutes."]}}